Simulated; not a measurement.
{"formula": "Co2ZnB", "space_group": "C2/m", "property": "Bader charges", "method": {"name": "r²SCAN, with Bader's analysis of the density", "program": "our DFT code", "known_error": "In our tests on over 100 crystals, our DFT code's and VASP's mean charges of an element differed by 0.01 e in the median, and by about 0.3 e at most, in perchlorates, where our DFT code's match a calculation with all the electrons."}, "notes": ["Sites are numbered by element in the order of the structure's list, and are given only where an element's atoms differ by 0.05 e or more.", "A Bader charge is not an oxidation state: in a salt it's usually smaller, and in an alloy it also counts how the atoms share the space.", "Our own script averages the atoms' charges, and gives any maximum of the density on a bond between two like atoms of a non-metal or metalloid to those atoms.", "Electrons between the atoms, as in an electride, count as an atom's unless the density has a maximum there.", "The remaining notes are on the crystal's structure and ground state.", "r²SCAN puts the magnetic metals Cr, Fe and Co too low in energy beside many of their compounds, so one that has been made can seem unstable, most of all where that element is among its competing phases.", "r²SCAN can give a metal moments that are too large, or that the real one lacks, and can choose the wrong order."], "structure": {"cell": {"a": 9.645, "b": 2.762, "c": 5.961, "beta": 94.83}, "sites": [["Co", "4i", 0.0437, 0, 0.3077], ["Co", "4i", 0.2297, 0, 0.6593], ["Zn", "4i", 0.3711, 0, 0.0311], ["B", "4i", 0.4107, 0, 0.4404]], "relaxed_in": "r²SCAN", "starting_structure": "a calculated one from the Alexandria database"}, "values": {"mean_charges_e": {"Co": 0.07, "Zn": 0.2, "B": -0.33}, "charges_of_unlike_sites_e": {"Co1": 0.09, "Co2": 0.04}, "mean_basin_volumes_Å3": {"Co": 10.4, "Zn": 12.0, "B": 6.8}}, "ground_state": {"method": "r²SCAN", "program": "our DFT code", "energy_above_hull_meV_per_atom": 42, "magnetic_order": "antiferromagnetic"}, "run_times": {"this_property": ["Our DFT code, r²SCAN single point with Bader charges (16 atoms, 576 k-points, spin-polarised): 1.7 min on 16 vCPUs (AMD EPYC)."]}}